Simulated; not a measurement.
{"formula": "Zr6AgAu", "space_group": "Pm-3", "property": "Mössbauer parameters", "of": {"nucleus": "197Au"}, "method": {"name": "r²SCAN", "program": "dft", "known_error": "In our tests on ten salts, and no alloy, its splittings missed the measured ones by 0.4 mm/s on average, and by as much where they were small."}, "notes": ["The parameters are for atoms at rest. They are calculated with harder PAW data than usual. Velocities are for the γ ray of 77.3 keV.", "The line was fitted to shifts from −1.47 to +2.45 mm/s, so one outside that range may be further off.", "The values leave out spin–orbit coupling."], "values": {"sites": {"Au": {"isomer_shift_mm_per_s": null, "quadrupole_splitting_mm_per_s": 0}}}, "structure": {"cell": {"a": 5.529}, "sites": [["Zr", "6f", 0.2518, 0, 0.5], ["Ag", "1a", 0, 0, 0], ["Au", "1b", 0.5, 0.5, 0.5]], "relaxed_in": "r²SCAN", "starting_structure": "a calculated one from the Alexandria database"}, "ground_state": {"method": "r²SCAN", "program": "dft", "energy_above_hull_meV_per_atom": 34, "magnetic_order": "none"}, "notes_on_the_results": {"notes": ["At Au the isomer shift comes out as +4.87 mm/s.", "By Löwdin's projections, Au's d orbitals hold 9.46 electrons. These counts move charge from anions to cations, so they compare only between sites with like neighbours, and to about 0.03 electron.", "The isomer shift is against a source in Pt, from the density at the nucleus by a straight line that is fitted to the measured shifts of 12 sites. It misses those by nearly a fifth of their range, so the shift isn't given as a value."]}, "run_times": {"this_property": ["r²SCAN single point with electric field gradients (8 atoms, 2,662 k-points, 800 eV cutoff): 23 s on 16 vCPUs (AMD EPYC).", "r²SCAN single point with electric field gradients (8 atoms, 1,024 k-points, 800 eV cutoff): 60 s on 4 vCPUs (Intel Xeon).", "r²SCAN single point (8 atoms, 9×9×9 k-mesh): 16 s on 4 vCPUs (AMD EPYC).", "Together these used 11 vCPU-minutes."]}}